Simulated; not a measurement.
{"formula": "Hf2CuAg3", "space_group": "P4mm", "property": "relaxed structure and formation energy", "method": {"name": "r²SCAN", "program": "dft", "known_error": "On alloys and other crystals with few anions or none in our tests, it missed measured formation enthalpies by 0.05 eV per atom and volumes by 1.5% on average. Its competing phases and elements may have used any of our builds. Put on one zero, their energies agreed within 0.13 meV per atom in nine of ten, but about one magnetic run in fifty ended in another state."}, "notes": ["A learned potential took the relaxation's first steps, and DFT finished it. No distortion of lower symmetry was looked for, except any that an order of spins or orbitals brings, so the crystal may be unstable against one.", "The values with spin–orbit coupling rest on a further run, with no atom moved and the spins started along c. All the others leave it out.", "The hull is built from a list of measured and predicted phases of these elements, in the same method. Most of those were relaxed by a learned potential and then loosely by DFT, which in a few left the potential's cell as it was.", "In our tests the cohesive energies of 22 transition metals missed by 0.4 eV per atom on average, and a compound carries its elements' errors in proportion.", "The states at the Fermi level are averaged over about 0.1 eV.", "A label such as Hf1 counts that element's sites, in the structure's order.", "The formation energy is relative to hcp Hf, fcc Cu and fcc Ag.", "Our list of phases has no other structure of this formula, so none was compared."], "caution": "Some of these results are doubtful; see the notes after them.", "values": {"formation_energy_eV_per_atom": 0.004, "energy_above_hull_meV_per_atom": 105, "cohesive_energy_eV_per_atom": 4.2, "band_gap_eV": 0.0, "states_at_fermi_level_per_eV_per_atom": 0.3, "unenhanced_sommerfeld_coefficient_mJ_per_K2_per_mol_of_atoms": 0.71, "density_g_per_cm3": 11.73, "volume_Å3_per_atom": 17.55, "magnetic_order": "ferromagnetic", "kind_of_order_is_decided_in_this_method": false, "net_moment_μB_per_formula_unit": 0.69, "formation_energy_with_spin_orbit_eV_per_atom": 0.002, "band_gap_with_spin_orbit_eV": 0.0, "states_at_fermi_level_with_spin_orbit_per_eV_per_atom": 0.31, "dimensions_of_bonding": 3, "is_polar": true, "nearest_neighbours_Å": {"Hf–Ag": 2.75, "Cu–Ag": 2.78, "Ag–Ag": 2.82}, "neighbours": {"Hf1": "9 Ag (4 at 2.89, 4 at 2.90 and 1 at 3.02 Å), 1 Cu at 2.91 Å and 4 Hf at 3.44 Å", "Hf2": "6 Ag (1 at 2.75, 4 at 2.90 and 1 at 3.01 Å), 4 Cu at 2.81 Å and 4 Hf at 3.44 Å", "Cu": "5 Ag (4 at 2.78 and 1 at 2.98 Å) and 5 Hf (4 at 2.81 and 1 at 2.91 Å)", "Ag1": "4 Ag at 2.82 Å, 5 Hf (4 at 2.90 and 1 at 3.02 Å) and 1 Cu at 2.98 Å", "Ag2": "5 Hf (1 at 2.75 and 4 at 2.89 Å), 4 Cu at 2.78 Å and 1 Ag at 3.15 Å", "Ag3": "5 Ag (4 at 2.82 and 1 at 3.15 Å) and 5 Hf (4 at 2.90 and 1 at 3.01 Å)"}, "shortest_distances_of_other_pairs_Å": {"Cu–Cu": 3.44}, "lowest_mixture_of_other_formulas": [{"formula": "HfAg", "space_group": "P4/nmm", "share_of_atoms": 0.433, "formation_energy_eV_per_atom": -0.11, "structure_is_from": "the Materials Project"}, {"formula": "Hf7Cu10", "space_group": "Cmce", "share_of_atoms": 0.283, "formation_energy_eV_per_atom": -0.19, "structure_is_from": "the Materials Project"}, {"formula": "Ag", "share_of_atoms": 0.283}], "energy_above_that_mixture_meV_per_atom": 105}, "structure": {"cell": {"a": 3.439, "c": 8.904}, "sites": [["Hf", "1a", 0, 0, 0], ["Hf", "1b", 0.5, 0.5, 0.4845], ["Cu", "1a", 0, 0, 0.3263], ["Ag", "1a", 0, 0, 0.6613], ["Ag", "1b", 0.5, 0.5, 0.1758], ["Ag", "1b", 0.5, 0.5, 0.8225]], "relaxed_in": "r²SCAN", "before_relaxation": {"source": "a calculated one from the Open Quantum Materials Database", "space_group": "P4mm", "cell": {"a": 3.478, "c": 8.93}, "sites": [["Hf", "1a", 0, 0, 0], ["Hf", "1b", 0.5, 0.5, 0.4845], ["Cu", "1a", 0, 0, 0.327], ["Ag", "1a", 0, 0, 0.6607], ["Ag", "1b", 0.5, 0.5, 0.1738], ["Ag", "1b", 0.5, 0.5, 0.8239]]}}, "notes_on_the_results": {"notes": ["The magnetic order is undecided, since the lowest states are too close to rank with confidence. DFT often gives a metal weak moments that the real one lacks, so this one's may not be real."]}, "run_times": {"relaxation_and_ground_state": ["The learned potential PET-MAD, first guess at the structure, which DFT may not use (6 atoms): 14 s on 4 vCPUs (AMD EPYC).", "r²SCAN single point, 11 runs: from 12 s (6 atoms, 294 k-points, light settings) to 2.8 min (12 atoms, 150 k-points, spin-polarised, light settings) on 4 vCPUs (Intel Xeon), summing to 8.1 min.", "r²SCAN single point, 3 runs (spin-polarised): from 38 s (12 atoms, 392 k-points) to 2.5 min (24 atoms, 72 k-points, light settings) on 16 vCPUs (Intel Xeon), summing to 5.4 min.", "r²SCAN relaxation (6 atoms, 384 k-points, spin-polarised, 6 steps): 11 s on 16 vCPUs (AMD EPYC).", "r²SCAN single point with band energies (6 atoms, 784 k-points, bands at 205 k-points, spin-polarised): 44 s on 16 vCPUs (Intel Xeon).", "r²SCAN single point with density of states (6 atoms, 216 k-points, 1,728-point k-mesh for the density of states, spin-polarised): 58 s on 4 vCPUs (Intel Xeon).", "r²SCAN+SOC single point with density of states (6 atoms, 216 k-points, 1,728-point k-mesh for the density of states): 62 s on 16 vCPUs (Intel Xeon).", "Together these used 2.6 vCPU-hours."]}}